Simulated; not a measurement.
{"formula": "Tl3AgMn2Se6", "space_group": "C2/m", "property": "magnetic ground state among collinear orders", "method": {"name": "r²SCAN", "program": "dft", "known_error": "On metals of V to Ni other than oxides and halides in our tests, it told rightly whether a magnet has a net moment or is an antiferromagnet in 82 of 96, made strong magnets' net moments 14% too large on average, and gave moments to 13 of 22 that have no magnetic order. Its competing phases and elements may have used any of our builds. Put on one zero, their energies agreed within 0.13 meV per atom in nine of ten, but about one magnetic run in fifty ended in another state."}, "notes": ["The moments are spins alone, and a site's is that within a sphere whose radius is about 0.4 of its atom's shortest bond.", "A label such as Se1 counts that element's sites, in the structure's order.", "The values with spin–orbit coupling rest on a further run, with no atom moved and the spins started along c. All the others leave it out.", "The polarisation is averaged over about 0.1 eV.", "Moments that are too large can reverse the polarisation's sign, as they do in iron.", "In our tests r²SCAN made most magnetic metals' net moments too large, a few by over half. A weak moment can be several times too large, and even a large one may not be real.", "Without a U, r²SCAN can turn an insulating sulfide or selenide with moments into a metal, as r²SCAN did GaV₄S₈ in our tests, though most such metals had no gap in HSE06 either."], "caution": "Some of these results are doubtful; see the notes after them.", "structure": {"cell": {"a": 6.786, "b": 11.792, "c": 7.531, "beta": 107.3}, "sites": [["Tl", "2a", 0, 0, 0], ["Tl", "4g", 0, 0.3415, 0], ["Ag", "2d", 0, 0.5, 0.5], ["Mn", "4h", 0, 0.1685, 0.5], ["Se", "4i", 0.2064, 0, 0.6813], ["Se", "8j", 0.2443, 0.3204, 0.6964]], "relaxed_in": "r²SCAN", "starting_structure": "a calculated one from the Alexandria database"}, "values": {"magnetic_order": "ferromagnetic", "kind_of_order_is_decided_in_this_method": true, "net_moment_μB_per_formula_unit": 6.54, "magnetisation_T": 0.26, "site_moments_μB": {"Ag": -0.1, "Mn": 3.8, "Se1": -0.2, "Se2": -0.16}, "spin_polarisation_at_fermi_level_percent": 40, "with_spin_orbit": {"sizes_of_spin_moments_μB": {"Mn": 3.81, "Se": 0.17}, "net_spin_moment_μB_per_formula_unit": 6.59}, "without_it_on_the_same_k_points": {"sizes_of_spin_moments_μB": {"Mn": 3.81, "Se": 0.17}, "net_spin_moment_μB_per_formula_unit": 6.57}, "list_of_orders": [{"order": "parallel spins", "energy_meV_per_magnetic_atom": 0}, {"order": "spins opposed in none of the Mn–Mn pairs at 3.90 Å, none at 3.97 Å and half at 7.53 Å", "energy_meV_per_magnetic_atom": 27}, {"order": "spins opposed in none of the Mn–Mn pairs at 3.90 Å, none at 3.97 Å and all at 7.53 Å", "energy_meV_per_magnetic_atom": 44}, {"order": "spins opposed in none of the Mn–Mn pairs at 3.90 Å, all at 3.97 Å and none at 7.53 Å", "energy_meV_per_magnetic_atom": 52}, {"order": "spins opposed in all of the Mn–Mn pairs at 3.90 Å, none at 3.97 Å and all at 7.53 Å", "energy_meV_per_magnetic_atom": 97}]}, "ground_state": {"method": "r²SCAN", "program": "dft", "energy_above_hull_meV_per_atom": 40}, "notes_on_the_results": {"notes": ["By their coarse meshes of k-points, the list's energies can be several meV off.", "This is the lowest state found from 11 collinear starts. The list's distances and energies, per Mn, are from rougher runs with fewer k-points, on the structure relaxed from parallel spins. With the two compared states relaxed and with the full k-points, the best other state of short period (spins opposed in none of the pairs at 3.90 Å, none at 3.97 Å and all at 7.53 Å) lies 32 meV per Mn higher. An order that turns over less often, as with two layers up and two down, or unevenly, as with one spin in four, lies closer to parallel spins, at +13.5 meV per Mn with the full k-points, but isn't counted as the best other state. The list leaves out further states, from +53 up.", "The best other state, which lay at +44 meV per Mn in the rougher runs, has relaxed into a structure that differs from the ground state's by a strain of up to 2.8% and shifts of up to 0.06 Å. A start with parallel spins that is relaxed from there reaches no clearly lower form."]}}